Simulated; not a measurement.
{"formula": "(H3O)2ZrF6", "space_group": "C2/c", "property": "Seebeck coefficient against doping and temperature", "of": {"carriers": "electrons"}, "method": {"name": "Boltzmann equation at a constant relaxation time, on r²SCAN's bands with spin–orbit coupling and without rVV10", "program": "The DFT code and BoltzTraP2 26.3.1", "known_error": "In our only tests with gaps over 1 eV in r²SCAN, on three oxides and TiCoSb, whose gaps reach 2.2 eV, it fell short of all 14 measured coefficients, typically by a third."}, "notes": ["BoltzTraP2 interpolated the bands from 75 k-points that symmetry leaves distinct, and misses further points near the edges by about 2 meV.", "Each mass is that of one parabolic band with as many electrons and the same conductivity or Seebeck coefficient.", "While one sign of carrier conducts, the coefficient depends on how the relaxation time changes with energy, and not on its length. The second set of values has scattering in proportion to the density of states, which in doped crystals missed measurements by more, nearly always falling short, and sometimes had the wrong sign.", "Doping only moves the Fermi level in the static crystal's bands, which is crude at 10²¹ per cm³. Phonon drag and polarons are left out, and whether the crystal can be so doped or so heated isn't calculated.", "The remaining notes are on the crystal's structure and ground state.", "The gap in r²SCAN+rVV10 is typically 20 to 30% too narrow, by our tests."], "caution": "Some of these results are doubtful; see the notes after them.", "values": {"net_doping_per_cm3": [1e+18, 1e+19, 1e+20, 1e+21], "seebeck_coefficient_microvolt_per_K": {"300 K": [-831, -632, -433, -229], "600 K": [-849, -651, -452, -250], "900 K": [-850, -652, -454, -251]}, "seebeck_coefficient_with_scattering_by_density_of_states_microvolt_per_K": {"300 K": [-862, -663, -464, -260], "600 K": [-873, -674, -475, -273], "900 K": [-866, -668, -469, -266]}, "seebeck_coefficient_by_axis_microvolt_per_K": {"best conducting": {"300 K": [-830, -632, -433, -228], "600 K": [-849, -650, -452, -249], "900 K": [-850, -652, -453, -250]}, "second": {"300 K": [-836, -638, -439, -239], "600 K": [-876, -678, -479, -279], "900 K": [-876, -678, -479, -277]}, "third": {"300 K": [-846, -647, -448, -244], "600 K": [-851, -652, -453, -250], "900 K": [-850, -652, -453, -250]}}, "conductivity_over_relaxation_time_1e18_per_ohm_m_s": {"300 K": [0.00071, 0.0071, 0.071, 0.7], "600 K": [0.00061, 0.0061, 0.061, 0.6], "900 K": [0.00053, 0.0053, 0.053, 0.52]}, "conductivity_over_relaxation_time_by_axis_1e18_per_ohm_m_s": {"best conducting": {"300 K": [0.0021, 0.021, 0.21, 2.1], "600 K": [0.0018, 0.018, 0.18, 1.8], "900 K": [0.0016, 0.016, 0.15, 1.5]}, "second": {"300 K": [2.5e-05, 0.00025, 0.0025, 0.025], "600 K": [2.5e-05, 0.00025, 0.0025, 0.025], "900 K": [2.5e-05, 0.00025, 0.0025, 0.025]}, "third": {"300 K": [1.7e-05, 0.00017, 0.0017, 0.017], "600 K": [1.5e-05, 0.00015, 0.0015, 0.015], "900 K": [1.3e-05, 0.00013, 0.0013, 0.013]}}, "fermi_level_above_the_conduction_band_bottom_eV": {"300 K": [-0.21, -0.15, -0.09, -0.03], "600 K": [-0.45, -0.33, -0.21, -0.08], "900 K": [-0.69, -0.51, -0.33, -0.14]}, "conductivity_mass_in_electron_masses": {"300 K": [40, 40, 40, 40], "600 K": [46, 46, 46, 47], "900 K": [53, 53, 53, 55]}, "seebeck_mass_in_electron_masses": {"300 K": [14, 14, 13, 12], "600 K": [7.9, 7.9, 7.8, 7.3], "900 K": [5.3, 5.3, 5.3, 4.9]}, "highest_power_factor_over_relaxation_time_1e10_W_per_m_K2_s": {"300 K": 3.7, "600 K": 3.8, "900 K": 3.2}, "doping_at_that_power_factor_per_cm3": {"300 K": 1e+21, "600 K": 1e+21, "900 K": 1e+21}, "seebeck_coefficient_at_that_power_factor_microvolt_per_K": {"300 K": -229, "600 K": -250, "900 K": -251}, "gap_of_these_bands_eV": 7.11}, "structure": {"cell": {"a": 6.892, "b": 12.484, "c": 6.662, "beta": 109.51}, "sites": [["Zr", "4e", 0, 0.0498, 0.25], ["O", "8f", 0.0688, 0.3227, 0.0011], ["H", "8f", 0.0846, 0.3184, 0.573], ["H", "8f", 0.1164, 0.2693, 0.1207], ["H", "8f", 0.1147, 0.3979, 0.0547], ["F", "8f", 0.0078, 0.0916, 0.5563], ["F", "8f", 0.1883, 0.1906, 0.3042], ["F", "8f", 0.2018, 0.5009, 0.1401]], "relaxed_in": "r²SCAN+rVV10", "starting_structure": "a calculated one from the Materials Project"}, "ground_state": {"method": "r²SCAN+rVV10", "program": "dft", "energy_above_hull_meV_per_atom": 0, "magnetic_order": "none"}, "notes_on_the_results": {"notes": ["The electrons are so heavy that they may hop rather than move in bands, which the calculation assumes.", "The bands have a gap of 7.11 eV, against a gap of 7.11 eV without spin–orbit coupling.", "Within 0.3 eV of their bottom, the conduction bands have minima at the zone-boundary point k = (0, 1, 0) (one valley). Here k is in the reciprocal axes of the conventional cell. Valleys with a barrier of under 15 meV between them count as one.", "The values without an axis are for grains of all orientations side by side. In so low a symmetry the axes are the conductivity's principal ones, which are found anew at each doping and temperature. It can conduct under 5% as well along the second and along the third as it does at best, so the coefficient there is of little use.", "The highest power factor is sought among the dopings of 10¹⁷ to 10²¹ per cm³ that give the coefficient the carriers' own sign, and leave the Fermi level within 0.5 eV of the gap. At 300, 600 and 900 K it is still rising at one of those limits."]}, "run_times": {"this_property": ["r²SCAN single point (30 atoms, 36 k-points): 7 s on 4 vCPUs (AMD EPYC).", "r²SCAN single point (30 atoms, 135 k-points): 8 s on 16 vCPUs (AMD EPYC).", "r²SCAN single point with band energies, 2 runs (30 atoms, 36 k-points): 6 s (bands at 66 k-points) and 9 s (bands at 60 k-points) on 16 vCPUs (AMD EPYC).", "r²SCAN+SOC single point with band energies, 2 runs (30 atoms, 36 k-points): 19 s (bands at 46 k-points) and 27 s (bands at 65 k-points) on 16 vCPUs (AMD EPYC).", "BoltzTraP2, band interpolation and Boltzmann transport (30 atoms, 25 bands, 75 irreducible k-points): 6 s on 4 vCPUs (AMD EPYC).", "BoltzTraP2, band interpolation and search for valleys (30 atoms, 25 bands, 75 irreducible k-points): 2 s on 4 vCPUs (Intel Xeon).", "Together these used 19 vCPU-minutes."]}}